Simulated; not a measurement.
{"formula": "YbOCl", "space_group": "R-3m", "property": "relaxed structure and formation energy", "method": {"name": "r²SCAN+rVV10", "program": "our DFT code", "known_error": "On layered crystals in our tests, it missed measured formation enthalpies by 0.08 eV per atom and volumes by 1.9% on average."}, "notes": ["A learned potential took the relaxation's first steps, and DFT finished it. No distortion of lower symmetry was looked for, except any that an order of spins or orbitals brings, so the crystal may be unstable against one.", "The values with spin–orbit coupling rest on a further run, with no atom moved and the spins started along c. All the others leave it out. In our tests on six compounds, our DFT code and VASP differed by 0.01 eV per atom on average in the coupling's effect on the formation energy.", "The hull is built from a list of measured and predicted phases of these elements, in the same method. Most of those were relaxed by a learned potential and then loosely by DFT, which in a few left the potential's cell as it was.", "The formation energy is relative to fcc Yb, O₂ molecules and Cl₂ molecules.", "r²SCAN binds trivalent Yb too weakly, by about 0.6 eV for each Yb atom beyond its usual error, and divalent YbCl₂ by 0.4, in our tests against measurement. It also puts Yb's filled 4f levels too high, which narrows the gap of a compound of divalent Yb or closes it.", "Beside the open 4f shell of trivalent Ce, Eu or Yb, the gap in r²SCAN+rVV10 usually opens at the 4f levels, and was 4 to 8 times too narrow in our tests on five oxides.", "r²SCAN+rVV10 can choose the wrong magnetic order, or give one to a crystal that really has none."], "caution": "Some of these results are doubtful; see the notes after them.", "values": {"formation_energy_eV_per_atom": -3.15, "energy_above_hull_meV_per_atom": 0, "cohesive_energy_eV_per_atom": 5.28, "band_gap_eV": 0.6, "gap_is_direct": false, "least_direct_gap_eV": 0.61, "density_g_per_cm3": 6.81, "volume_Å3_per_atom": 18.24, "magnetic_order": "ferromagnetic", "kind_of_order_is_decided_in_this_method": false, "net_moment_μB_per_formula_unit": 1.0, "formation_energy_with_spin_orbit_eV_per_atom": -3.187, "band_gap_with_spin_orbit_eV": 0.57, "dimensions_of_bonding": 2, "is_polar": false, "nearest_neighbours_Å": {"Yb–O": 2.22, "Yb–Cl": 2.74}, "neighbours": {"Yb": "4 O (3 at 2.22 and 1 at 2.23 Å) and 3 Cl at 2.74 Å", "O": "4 Yb (3 at 2.22 and 1 at 2.23 Å)", "Cl": "3 Yb at 2.74 Å"}, "shortest_distances_of_other_pairs_Å": {"Yb–Yb": 3.53}, "lowest_mixture_of_other_formulas": [{"formula": "Yb2O3", "space_group": "Ia-3", "share_of_atoms": 0.556, "formation_energy_eV_per_atom": -3.543, "structure_is_from": "the Materials Project"}, {"formula": "YbCl3", "space_group": "C2/m", "share_of_atoms": 0.444, "formation_energy_eV_per_atom": -2.401, "structure_is_by_analogy": true}], "energy_above_that_mixture_meV_per_atom": -114}, "measured": ["Measured: formation enthalpy -962.1 kJ/mol, or -3.324 eV/atom (powder, average of published experimental values).", "Measured: formation enthalpy -954.6 kJ/mol (powder, 298 K, oxide melt drop solution calorimetry).", "Measured: formation enthalpy -962.1 kJ/mol (powder, average of published experimental values).", "Measured: saturation moment per atom 0.5667 μB (layered trigonal R-3m, single crystal, in a saturating field, in the basal plane, 1.8 K, vibrating sample magnetometry).", "Measured: saturation moment per atom 0.5333 μB (layered trigonal R-3m, single crystal, in a saturating field, along c, 1.8 K, vibrating sample magnetometry)."], "structure": {"cell": {"a": 3.71, "c": 27.546}, "sites": [["Yb", "6c", 0, 0, 0.1157], ["O", "6c", 0, 0, 0.1968], ["Cl", "6c", 0, 0, 0.3872]], "relaxed_in": "r²SCAN+rVV10", "before_relaxation": {"source": "a calculated one from the Materials Project", "space_group": "R-3m", "cell": {"a": 3.886, "c": 27.726}, "sites": [["Yb", "6c", 0, 0, 0.1133], ["O", "6c", 0, 0, 0.1957], ["Cl", "6c", 0, 0, 0.3882]]}}, "notes_on_the_results": {"notes": ["Another state ties with parallel spins, which are shown by convention.", "Through its 4 O and 3 Cl, Yb shares edges with 9 Yb.", "The strongest bonds, judged by their lengths, form layers, and the shortest contact between those is Cl–Cl at 3.66 Å.", "Only estimates put some other structures of this formula higher, so one may still be lower. They rest partly on a stored DFT result in our DFT code's r²SCAN, shifted by a fit to the scale of our DFT code's r²SCAN+rVV10, and partly on a structure that a learned potential relaxed, and DFT didn't.", "The magnetic order is undecided, since the lowest states are too close to rank with confidence.", "The gap depends on the order: in r²SCAN+rVV10 and on the same k-points, another state, with opposed spins and no net moment, has a gap that is 0.08 eV wider.", "The band gap is indirect, from Γ to the zone-boundary point k = (0, 0, 1.5). Both edges of the gap belong to the minority spin. The least direct gap within one spin lies at Γ. Here k is in the reciprocal axes of the conventional cell."]}, "run_times": {"relaxation_and_ground_state": ["Our DFT code, r²SCAN+rVV10 single point, 8 runs: from 7 s (6 atoms, 200 k-points, light settings) to 33 s (6 atoms, 400 k-points, spin-polarised) on 4 vCPUs (AMD EPYC), summing to 3.0 min.", "Our DFT code, r²SCAN+rVV10 single point, 5 runs (spin-polarised, light settings): from 10 s (12 atoms, 100 k-points) to 31 s (24 atoms, 64 k-points) on 16 vCPUs (AMD EPYC), summing to 76 s.", "Our DFT code, r²SCAN+rVV10 relaxation, 4 runs (spin-polarised): from 22 s (6 atoms, 432 k-points, 2 steps) to 45 s (6 atoms, 200 k-points, 9 steps) on 16 vCPUs (AMD EPYC), summing to 1.9 min.", "Our DFT code, r²SCAN+rVV10 single point with band energies (6 atoms, 400 k-points, bands at 127 k-points, spin-polarised): 19 s on 16 vCPUs (AMD EPYC).", "Our DFT code, r²SCAN+rVV10 single point with band energies, 2 runs (6 atoms, spin-polarised): 31 s (400 k-points, bands at 6 k-points) and 36 s (121 k-points, bands at 14 k-points) on 4 vCPUs (AMD EPYC).", "Our DFT code, r²SCAN+rVV10+SOC single point with band energies (6 atoms, 121 k-points, bands at 14 k-points): 68 s on 4 vCPUs (AMD EPYC).", "Together these used 76 vCPU-minutes."]}}